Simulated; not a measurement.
{"fragment": "CH3CH(CH2)NC(CH3)NCH(CH3)CH3", "formula": "C8H16N2", "face": "NiAl(110)", "about": "Part of a network of reactions for the thermal atomic layer deposition of NiAl on itself. The slab was cut from the crystal at rev-vdW-DF2's lattice (a = 2.881 Å), and is 6.2 Å thick, with its lowest 50% of atoms held and Al and Ni outermost. In rev-vdW-DF2 it had the lowest surface energy of 8 endings of 5 low-index faces that aren't polar, each in its smallest cell, at chemical potentials midway between those of the film's equilibria with its two neighbouring solids. In rev-vdW-DF2's tests of this slab with Cl, CO and an adatom, a finer k-mesh than the energies' moved an energy of adsorption by up to 0.02 eV (1.2%), a wider cell (where the site was the same) by 0.01 eV (1.1%), and more held layers by 0.04 eV (2.9%), where the percentages are of those energies' mean size.", "method": "Plane-wave PAW DFT. rev-vdW-DF2 made the structures and vibrations, from starts that learned potentials proposed, and r²SCAN+rVV10, optB88-vdW and RPBE are single points on those structures. optB88-vdW is close kin to rev-vdW-DF2, so their agreement shows little, and RPBE has no dispersion, so it binds large fragments too weakly. A star marks what is adsorbed. Each fragment is alone in its cell on a clean face, where a film that grows is crowded and rough. Energies are electronic, with no zero-point energy unless they say so. The slab is Al56Ni56, with its lowest 56 atoms held, in a cell of 1.64 nm² by 25 Å, with a dipole correction. Its k-mesh is 2×2 shifted for structures and 3×3 for energies, which are extrapolated from a Gaussian smearing of 0.2 eV. Each energy had a search for lower electronic states. rev-vdW-DF2's also tested for a magnet, and the other methods have spin only where it found one. Free molecules and solids were relaxed in rev-vdW-DF2 too, in cells and meshes of their own, and each method has one cutoff for them and the slab. Atoms count as bonded within 1.22 times the sum of their covalent radii plus 0.1 Å, and hollows of different stacking aren't told apart. Wavenumbers are with the slab held still, so by the reduced mass the stretch of a bond to one of its atoms is too low, by up to about half where that atom is much the lighter.", "search": "The learned potential PET-MAD relaxed 112 starts, which were made by docking it at random sites. It then tried 96 changes to the lowest. Another learned potential relaxed 144 more starts. DFT relaxed 4 of the proposed structures.", "known_errors": ["Against 9 binding energies of H, O and small molecules on Ru, Rh and Ir, derived from measurements, the mean absolute error was 0.33 eV (29% of the mean size) in rev-vdW-DF2, 0.49 (43%) in r²SCAN+rVV10, 0.33 (29%) in optB88-vdW and 0.29 (25%) in RPBE. In rev-vdW-DF2, all of them were too strong. RPBE's error is mostly that of NH₃ and two alkanes, which it binds too weakly or not at all. In rev-vdW-DF2, 7 differences between them of over 0.2 eV (0.61 on average) were 25% off, and 100% had the right sign. So rev-vdW-DF2 missed our pass mark (0.2 eV and 25%, with differences under 50% off and 85% right in sign). Trends between faces are barely tested. No measured case had a halogen, a precursor or a large ligand, or was on Mo or a compound.", "A random 75 early fragments were searched again, about three times as hard and from another seed. In rev-vdW-DF2 that found a state over 0.1 eV lower (3% of a mean formation energy) in 6 of them, by at most 0.8 eV. The larger ones among them had had about 50 to 65 starts on PET-MAD, where later ones have 112."], "first_starts_that_became_something_else_on_PET-MAD": {"CH3CH(CH3)NC(CH3)N* + CH3CHCH2*": 3, "cyclo[CH(CH3)CH2N(C(CH3)(NCH(CH3)2))]*": 2, "CH3CH(CH3)NC(CH3)NC(CH2)CH3* + H*": 1, "CH3CH(CH3)NC(CH2)NCH(CH3)CH3*": 1}, "formation_energy_eV": {"reaction": "8 CH4(g) + 2 NH3(g) → CH3CH(CH2)NC(CH3)NCH(CH3)CH3* + 11 H2(g)", "rev-vdW-DF2": 6.12, "r²SCAN+rVV10": 6.91, "optB88-vdW": 5.9, "RPBE": 9.49, "range": "3.59 eV, 51% of their mean size (1.01 eV without RPBE)", "signs": "agree"}, "in_rev-vdW-DF2": {"bonded": "C to 1 Al and 1 Ni; N to 1 Al (×2)", "bonds_to_the_slab_Å": {"C1–Al(s)": [2.14], "C1–Ni(s)": [2.23], "N10–Al(s)": [1.95], "N16–Al(s)": [1.96]}, "own_bonds_Å": {"C1–C4": 1.54, "C4–C6": 1.53, "C4–N10": 1.48, "N10–C11": 1.34, "C11–C12": 1.51, "C11–N16": 1.34, "N16–C17": 1.49, "C17–C19": 1.53, "C17–C23": 1.53}, "bader_charge_e": -1.53, "bader_charges_e": {"C1": -0.64, "C4": 0.36, "C6": 0.01, "N10": -1.35, "C11": 1.02, "C12": 0.02, "N16": -1.34, "C17": 0.31, "C19": 0.01, "C23": 0.02}, "work_function_eV": {"clean": 4.87, "with_it": 3.95}, "d_band_centre_of_the_bonded_atoms_when_clean_eV": -1.54, "largest_move_of_a_slab_atom_Å": 0.21, "poses_and_their_eV_above_it_on_the_structures_mesh": [["C to 1 Al and 1 Ni; N to 1 Al (×2)", 0.0], ["C to 1 Al and 1 Ni; N to 1 Al and 1 Ni (×2); C to 1 Ni", 0.02], ["C to 1 Ni; N to 1 Al (×2)", 0.07]], "structure_Å": "C1 0.00 0.00 1.74; H2 0.86 0.47 2.25; H3 0.35 -1.08 1.70; C4 -1.22 0.02 2.68; H5 -0.96 -0.61 3.55; C6 -1.52 1.44 3.18; H7 -2.37 1.46 3.87; H8 -1.76 2.09 2.33; H9 -0.64 1.85 3.69; N10 -2.39 -0.57 2.00; C11 -3.38 -1.12 2.72; C12 -3.19 -1.28 4.21; H13 -2.28 -1.89 4.38; H14 -4.02 -1.80 4.68; H15 -3.03 -0.32 4.72; N16 -4.48 -1.59 2.12; C17 -5.74 -1.85 2.85; H18 -6.49 -1.90 2.03; C19 -5.81 -3.22 3.54; H20 -5.21 -3.29 4.45; H21 -6.86 -3.44 3.81; H22 -5.47 -4.01 2.85; C23 -6.23 -0.68 3.71; H24 -6.15 0.26 3.14; H25 -5.67 -0.56 4.65; H26 -7.29 -0.84 3.97; Al(s) 0.00 1.31 0.05; Ni(s) 0.10 -1.21 -0.13; Al(s) -2.38 -0.35 0.07; Al(s) -4.66 -2.01 0.21"}, "run_times": ["a search for a fragment's poses with the learned potential PET-MAD (138 atoms): 1,503 s on 16 vCPUs (AMD EPYC).", "relaxations with a learned potential, and not DFT (138 atoms): 34 s on one shared H100.", "rev-vdW-DF2 relaxation of a slab, 5 runs (112 to 138 atoms): 39 to 674 s each on 16 vCPUs (AMD EPYC, Intel Xeon).", "rev-vdW-DF2 single point on a slab, with a search for lower electronic states, 4 runs (112 to 138 atoms): 30 to 460 s each on 16 vCPUs (AMD EPYC).", "r²SCAN+rVV10 single point on a slab, with a search for lower electronic states, 2 runs (112 to 138 atoms): 181 to 229 s each on 16 vCPUs (AMD EPYC).", "optB88-vdW single point on a slab, with a search for lower electronic states, 2 runs (112 to 138 atoms): 49 to 86 s each on 16 vCPUs (AMD EPYC).", "RPBE single point on a slab, with a search for lower electronic states, 2 runs (112 to 138 atoms): 39 to 74 s each on 16 vCPUs (AMD EPYC).", "rev-vdW-DF2 force constants of an adsorbate by finite differences in the DFT code, 5 runs (138 atoms): 801 to 2,663 s each on 16 vCPUs (AMD EPYC, Intel Xeon)."]}